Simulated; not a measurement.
{"formula": "CaRh3ZnGa", "space_group": "P-6m2", "property": "plasma frequency and Fermi velocity", "method": {"name": "r²SCAN", "program": "The DFT code and BoltzTraP2 26.3.1", "known_error": "In our tests on 28 metals, its plasma frequencies missed the measured ones by 13% in the median and were mostly too high, most of all in the magnets Fe and FeSn, at 1.7 and 2.6 times the measured."}, "notes": ["BoltzTraP2 interpolated the bands from 1098 irreducible k-points. The sums over the Fermi surface are at 300 K, without spin–orbit coupling. The plasma frequency is Drude's, unscreened. All electrons are taken to have one mean free path λ, which isn't calculated. Correlations that make electrons heavier are left out."], "structure": {"cell": {"a": 5.502, "c": 3.876}, "sites": [["Ca", "1a", 0, 0, 0], ["Rh", "3k", 0.4998, 0.5002, 0.5], ["Zn", "1c", "1/3", "2/3", 0], ["Ga", "1e", "2/3", "1/3", 0]], "relaxed_in": "r²SCAN", "starting_structure": "a calculated one from the Open Quantum Materials Database"}, "values": {"plasma_frequency_eV": 4.43, "rms_fermi_velocity_1e5_m_per_s": 5.23, "resistivity_times_mean_free_path_1e-16_ohm_m2": 14.3, "lowest_plasma_frequency_eV": 3.45, "highest_plasma_frequency_eV": 5.92, "resistivity_times_mean_free_path_along_best_axis_1e-16_ohm_m2": 9.29, "resistivity_times_mean_free_path_along_worst_axis_1e-16_ohm_m2": 19.6}, "ground_state": {"method": "r²SCAN", "program": "dft", "energy_above_hull_meV_per_atom": 77, "magnetic_order": "none"}, "notes_on_the_results": {"notes": ["The plasma frequency is 3.45 eV in the ab plane and 5.92 along c, with a root mean square of 4.43. On their own k-mesh, these sums have 0.47 states per eV and atom at the Fermi level.", "The resistivity times λ is 19.6 × 10⁻¹⁶ Ω m² in the ab plane and 9.29 along c, with a harmonic mean of 14.3."]}, "run_times": {"this_property": ["r²SCAN single point with band energies, 5 runs (6 atoms, 490 k-points): from 16 s (bands at 84 k-points) to 37 s (bands at 320 k-points) on 4 vCPUs (AMD EPYC), summing to 2.4 min.", "r²SCAN single point with band energies, 2 runs (6 atoms, 490 k-points): 14 s (bands at 429 k-points) and 14 s (bands at 1,098 k-points) on 16 vCPUs (AMD EPYC).", "BoltzTraP2, band interpolation and Boltzmann transport, 4 runs (6 atoms, 8 bands): from 7 s (84 irreducible k-points) to 18 s (1,098 irreducible k-points) on 4 vCPUs (AMD EPYC), summing to 42 s.", "Together these used 20 vCPU-minutes."]}}